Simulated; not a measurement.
{"formula": "Ca2Au6Si3", "space_group": "P-62m", "property": "relaxed structure and formation energy", "method": {"name": "r²SCAN", "program": "our DFT code", "known_error": "On alloys and other crystals with few anions or none in our tests, it missed measured formation enthalpies by 0.05 eV per atom and volumes by 1.5% on average. Its competing phases and elements may have used any of our builds. Put on one zero, their energies agreed within 0.13 meV per atom in nine of ten, but about one magnetic run in fifty ended in another state."}, "notes": ["A learned potential took the relaxation's first steps, and DFT finished it. No distortion of lower symmetry was looked for, except any that an order of spins or orbitals brings, so the crystal may be unstable against one.", "The values with spin–orbit coupling rest on a further run, with no atom moved. All the others leave it out. In our tests on six compounds, our DFT code and VASP differed by 0.01 eV per atom on average in the coupling's effect on the formation energy.", "The hull is built from a list of measured and predicted phases of these elements, in the same method. Most of those were relaxed by a learned potential and then loosely by DFT, which in a few left the potential's cell as it was.", "In our tests the cohesive energies of 22 transition metals missed by 0.4 eV per atom on average, and a compound carries its elements' errors in proportion.", "The states at the Fermi level are averaged over about 0.1 eV.", "A label such as Au1 counts that element's sites, in the structure's order.", "The formation energy is relative to fcc Ca, fcc Au and diamond Si.", "Our list of phases has no other structure of this formula, so none was compared."], "structure": {"cell": {"a": 7.57, "c": 4.368}, "sites": [["Ca", "2c", "1/3", "2/3", 0], ["Au", "3f", 0.2169, 0, 0], ["Au", "3g", 0.6752, 0, 0.5], ["Si", "3g", 0.3567, 0, 0.5]], "relaxed_in": "r²SCAN", "before_relaxation": {"source": "a calculated one from the Alexandria database", "space_group": "P-62m", "cell": {"a": 7.611, "c": 4.463}, "sites": [["Ca", "2c", "1/3", "2/3", 0], ["Au", "3f", 0.2206, 0, 0], ["Au", "3g", 0.6734, 0, 0.5], ["Si", "3g", 0.3534, 0, 0.5]]}}, "values": {"formation_energy_eV_per_atom": -0.515, "energy_above_hull_meV_per_atom": 0, "cohesive_energy_eV_per_atom": 4.03, "band_gap_eV": 0.0, "states_at_fermi_level_per_eV_per_atom": 0.44, "unenhanced_sommerfeld_coefficient_mJ_per_K2_per_mol_of_atoms": 1.03, "density_g_per_cm3": 10.31, "volume_Å3_per_atom": 19.7, "magnetic_order": "none", "formation_energy_with_spin_orbit_eV_per_atom": -0.535, "band_gap_with_spin_orbit_eV": 0.0, "states_at_fermi_level_with_spin_orbit_per_eV_per_atom": 0.43, "dimensions_of_bonding": 3, "is_polar": false, "nearest_neighbours_Å": {"Au–Si": 2.41, "Ca–Au": 3.06}, "neighbours": {"Ca": "9 Au (3 at 3.06 and 6 at 3.36 Å) and 6 Si at 3.27 Å", "Au1": "2 Si at 2.43 Å (128° apart), 6 Au (2 at 2.84 and 4 at 3.08 Å) and 2 Ca at 3.06 Å", "Au2": "3 Si (1 at 2.41 and 2 at 2.59 Å), 4 Au at 3.08 Å and 4 Ca at 3.36 Å", "Si": "5 Au (1 at 2.41, 2 at 2.43 and 2 at 2.59 Å) and 4 Ca at 3.27 Å"}, "lowest_mixture_of_other_formulas": [{"formula": "CaAu3Si", "space_group": "P4/nmm", "share_of_atoms": 0.909, "formation_energy_eV_per_atom": -0.554, "structure_is_from": "OQMD"}, {"formula": "Si", "share_of_atoms": 0.091}], "energy_above_that_mixture_meV_per_atom": -11}, "notes_on_the_results": {"notes": ["The relaxed crystal is itself among the listed phases, one from Alexandria.", "No lower state came from starting with parallel or opposed spins."]}, "run_times": {"relaxation_and_ground_state": ["The learned potential PET-MAD, first guess at the structure, which DFT may not use (11 atoms): 11 s on 4 vCPUs (Intel Xeon).", "Our DFT code, r²SCAN single point, 8 runs (11 atoms): from 13 s (200 k-points, light settings) to 38 s (200 k-points, spin-polarised, light settings) on 4 vCPUs (AMD EPYC), summing to 3.0 min.", "Our DFT code, r²SCAN single point, 4 runs (22 atoms, spin-polarised, light settings): from 20 s (100 k-points) to 39 s (144 k-points) on 16 vCPUs (AMD EPYC), summing to 2.0 min.", "Our DFT code, r²SCAN relaxation, 2 runs (11 atoms): 13 s (225 k-points, 5 steps) and 15 s (539 k-points, 4 steps) on 16 vCPUs (AMD EPYC).", "Our DFT code, r²SCAN single point with band energies (11 atoms, 243 k-points, bands at 116 k-points): 17 s on 16 vCPUs (AMD EPYC).", "Our DFT code, r²SCAN single point with density of states (11 atoms, 112 k-points, 896-point k-mesh for the density of states): 31 s on 4 vCPUs (AMD EPYC).", "Our DFT code, r²SCAN+SOC single point with density of states (11 atoms, 112 k-points, 896-point k-mesh for the density of states): 33 s on 16 vCPUs (AMD EPYC).", "Together these used 68 vCPU-minutes."]}}